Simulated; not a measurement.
{"formula": "BaO", "space_group": "P6_3/mmc", "property": "large polarons", "method": {"name": "r²SCAN, by Fröhlich's model and Feynman's solution of it, from the band masses, the Born charges and the vibrations at Γ", "program": "dft", "known_error": "In our tests on six simple semiconductors and halides, the electrons' coupling lay within 20% of the value that follows from measurements in five (listed by Devreese, arXiv:cond-mat/0004497) and was half of it in CuCl (whose measured phonon we took from memory), and holes, edges of d or f bands and compounds of Pb, Bi or Po weren't tested."}, "notes": ["Masses are in electron masses, at the polar phonons' energy from each band edge, and α is the Fröhlich coupling. The model leaves out short-range forces, which can trap a carrier whatever its α.", "Here k is in the reciprocal vectors of the cell that is given.", "The remaining notes are on the crystal's structure and ground state.", "The gap in r²SCAN is typically 20 to 30% too narrow, by our tests."], "caution": "Some of these results are doubtful; see the notes after them.", "values": {"electron_frohlich_coupling": null, "electron_polaron_binding_meV": null, "electron_polaron_mass_m_e": null, "hole_frohlich_coupling": null, "hole_polaron_binding_meV": null, "hole_polaron_mass_m_e": null, "mean_longitudinal_polar_phonon_meV": 49}, "structure": {"cell": {"a": 3.865, "c": 52.048}, "sites": [["Ba", "2a", 0, 0, 0], ["Ba", "2c", "1/3", "2/3", 0.25], ["Ba", "4e", 0, 0, 0.1252], ["Ba", "4f", "1/3", "2/3", 0.0626], ["Ba", "4f", "1/3", "2/3", 0.6874], ["O", "4e", 0, 0, 0.2184], ["O", "4f", "1/3", "2/3", 0.1563], ["O", "4f", "1/3", "2/3", 0.531], ["O", "4f", "1/3", "2/3", 0.5942]], "relaxed_in": "r²SCAN", "starting_structure": "a calculated one from the Materials Project"}, "ground_state": {"method": "r²SCAN", "program": "dft", "energy_above_hull_meV_per_atom": 10, "magnetic_order": "none"}, "notes_on_the_results": {"notes": ["ε∞ is 4.00 and ε₀ is 37.5, and 1/ε∞ − 1/ε₀, as a mean over directions, is 0.223. The longitudinal polar modes that screen most lie at about 50 meV.", "Electrons, at M: the conductivity mass is 0.36, and α uses ⟨√m⟩² = 1.3. Summed over the polar modes, α is 4.18, and with a mean phonon of 50 meV the length √(ħ/2mω) is 7.8 Å. The polaron is bound by 220 meV, and its mass is 0.77. With the band's anisotropy, the coupling is taken to add to the polaron's mass as α = 3.42 would in a round band. By direction and band, the masses run from about 0.43 to 20 or more, so one mass stands for them only roughly. None of these numbers for the electrons counts as a value, since in some directions their band turns back short of the energy at which its mass is fitted, which can make the conductivity mass several times too light, and since in r²SCAN another valley at M, or a flat stretch of the band, lies within 0.05 eV of their edge, and the model leaves that out.", "Holes, at a point near k = (0.38, 0.25, 0): the conductivity mass is 0.057, and α uses ⟨√m⟩² = 8.2. Summed over the polar modes, α is 10.64, and with a mean phonon of 49 meV the length √(ħ/2mω) is 3.1 Å. The polaron is bound by 736 meV, and its mass is 0.50. With the band's anisotropy, the coupling is taken to add to the polaron's mass as α = 6.35 would in a round band. By direction and band, the masses run from about 1.6 to 37 or more, so one mass stands for them only roughly. The polaron's binding and mass are unsure, since so strongly coupled a carrier may well trap itself and hop, which a large polaron's model doesn't describe. None of these numbers for the holes counts as a value, since in some directions their band turns back short of the energy at which its mass is fitted, which can make the conductivity mass several times too light, and since in r²SCAN another valley at a point near k = (0.38, 0.25, 0), or a flat stretch of the band, lies within 0.05 eV of their edge, and the model leaves that out.", "The lowest vibration at Γ, at 13 cm⁻¹, is too near zero to tell whether the crystal would distort.", "The remaining notes are on the crystal's structure and ground state.", "The crystal's relaxation began in space group Cmcm with 32 atoms in the primitive cell, and ended within 0.03 Å of the higher symmetry of space group P6_3/mmc.", "The crystal lies 10 meV per atom above another structure of this formula, a measured one (COD 9008599) in space group Fm-3m."]}, "run_times": {"this_property": ["r²SCAN DFPT Γ-point phonons, permittivity and Born charges with their ground state (32 atoms, 49 k-points, further k-points of its own for the field's response): 5.0 min on 16 vCPUs (Intel Xeon).", "r²SCAN single point with band energies, 9 runs (32 atoms, 36 k-points): from 13 s (bands at 24 k-points) to 60 s (bands at 197 k-points) on 16 vCPUs, summing to 4.3 min.", "Together these used 2.5 vCPU-hours."]}}